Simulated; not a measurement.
{"formula": "Ba4OSe2S", "space_group": "Imma", "property": "lattice thermal conductivity", "of": {"temperature_K": 300}, "method": {"name": "harmonic phonons by finite displacements in r²SCAN+rVV10", "program": "Our DFT code for the forces and phonopy 4.13 for the interpolation, with our own scripts for the force constants and sums", "known_error": "In our tests of r²SCAN, 11 of 136 crystals with a measured structure had an imaginary mode, and in 7 crystals whose lowest mode was at 20i to 73i cm⁻¹, VASP's lay within 9 cm⁻¹ of it."}, "notes": ["The remaining notes are on the crystal's structure and ground state.", "The gap in r²SCAN+rVV10 is typically 20 to 30% too narrow, by our tests."], "caution": "Some of these results are doubtful; see the notes after them.", "values": {"conductivity_W_per_m_K": null}, "structure": {"cell": {"a": 8.932, "b": 8.907, "c": 12.536}, "sites": [["Ba", "8h", 0, 0.0202, 0.2527], ["Ba", "8i", 0.2446, 0.25, 0.4786], ["O", "4c", 0.25, 0.25, 0.25], ["Se", "4a", 0, 0, 0], ["Se", "4d", 0.25, 0.25, 0.75], ["S", "4b", 0, 0, 0.5]], "relaxed_in": "r²SCAN+rVV10", "starting_structure": "a calculated one from the Alexandria database"}, "ground_state": {"method": "r²SCAN+rVV10", "program": "our DFT code", "energy_above_hull_meV_per_atom": 115, "magnetic_order": "none"}, "notes_on_the_results": {"notes": ["No conductivity was calculated, since the Boltzmann equation needs every phonon to be real.", "There are imaginary modes at 5 of the 5 wavevectors that were calculated. The lowest calculated mode is 81i cm⁻¹ at Γ. It has 70% of its kinetic energy on O and 27% on Ba, and moves the atoms mostly along a. O moves furthest. So the crystal would distort at 0 K, unless zero-point motion prevents it. Heat can make such a structure stable, which harmonic phonons can't show."]}, "run_times": {"this_property": ["Our DFT code, r²SCAN+rVV10 single point (16 atoms, 4×4×4 k-mesh): 27 s on 4 vCPUs (Intel Xeon).", "Our DFT code, r²SCAN+rVV10 single point, 72 runs: from 9 s (16 atoms, 4×4×4 k-mesh) to 82 s (32 atoms, 32 k-points) on 16 vCPUs, summing to 36 min.", "Our DFT code, r²SCAN DFPT permittivity and Born charges with their ground state (16 atoms, 3×3×3 k-mesh, further k-points of its own for the field's response): 54 s on 16 vCPUs (Intel Xeon).", "phonopy, phonon spectrum and thermal properties from given force constants (16 atoms): 14 s on 4 vCPUs (Intel Xeon).", "phonopy, phonon density of states from given force constants (16 atoms): 6 s on 4 vCPUs (Intel Xeon).", "Together these used 9.8 vCPU-hours."]}}